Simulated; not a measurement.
{"formula": "Mg2SiO4", "space_group": "Pnma", "property": "point defect", "of": {"defect": "Si vacancy"}, "method": {"name": "r²SCAN supercell at one k-point, searched from several starting structures in PBEsol, corrected for its size, and set against HSE06's band edges", "program": "VASP 6.6.1, with our DFT code for the band edges and the permittivity, and pydefect 0.10.1 for the correction", "known_error": "This sort of defect wasn't checked systematically, but donors' levels deeper than 0.1 eV were 0.4 eV from measured ones on average, and anion vacancies' 0.6 eV; formation energies were 0.5 eV off for Schottky and Frenkel pairs, nearly all in halides, and a like calculation of neutral oxygen vacancies was 0.8 eV off."}, "notes": ["Charges from +2 to −4 were calculated, in a supercell of 112 atoms whose images lie 11.2 Å apart. There, at one mean-value k-point, away from Γ, VASP relaxed 61 defect structures with PBEsol, and then, with r²SCAN, the best at each charge that the defect held. A relaxation stops, often at its first step in the second functional, once it is predicted to gain under 4 meV more in the first or 8 meV in the second, and that gain is counted. One that runs out of steps may have up to 50 meV left. The size correction (after Kumagai and Oba) uses a static permittivity of 6.7 to 7.2 by axis.", "Each charge's spin was chosen at a k-point that splits degenerate levels, and in PBEsol unless another came close there, so a higher one may be the true one. Only the nearest neighbours are listed, so longer bonds may be left out.", "The remaining notes are on the crystal's structure and ground state.", "The gap in r²SCAN is typically 20 to 30% too narrow, by our tests."], "caution": "Some of these results are doubtful; see the notes after them.", "structure": {"cell": {"a": 10.184, "b": 5.974, "c": 4.752}, "sites": [["Mg", "4a", 0, 0, 0], ["Mg", "4c", 0.2232, 0.25, 0.4913], ["Si", "4c", 0.4062, 0.25, 0.9259], ["O", "4c", 0.0535, 0.25, 0.7221], ["O", "4c", 0.4085, 0.25, 0.2659], ["O", "8d", 0.163, 0.5326, 0.2764]], "relaxed_in": "r²SCAN", "starting_structure": "a measured one from the Crystallography Open Database"}, "values": {"stable_charges": null, "transition_levels": null, "formation_energy_with_fermi_level_at_valence_band_top_eV": null, "formation_energy_with_fermi_level_in_mid_gap_eV": null}, "ground_state": {"method": "r²SCAN", "program": "our DFT code", "energy_above_hull_meV_per_atom": 0, "magnetic_order": "none"}, "notes_on_the_results": {"notes": ["The band edges are HSE06's, by our DFT code, 6.7 eV apart. Aligned by the mean electrostatic potential, HSE06's valence-band top lies 0.86 eV below r²SCAN's, and its conduction-band bottom 0.19 eV above r²SCAN's, whose gap is 5.65 eV with the supercell's settings. Unless it is said below, a deep level stays put while those edges move, so its depth changes by that edge's shift.", "The defect's levels aren't settled, since at a charge of −3 a run didn't finish or didn't settle.", "The study goes on without counting those runs of the defect, so none of the numbers below is settled. As the Fermi level rises through the gap, the defect's charge goes from +2 to +1, then 0, then −1, then −3, then −4. (+2/+1) lies 0.72 eV above the valence-band top and 5.97 eV below the conduction-band bottom. (+1/0) lies 2.34 eV above the valence-band top and 4.36 eV below the conduction-band bottom. (0/−1) lies 2.66 eV above the valence-band top and 4.03 eV below the conduction-band bottom. (−1/−3) isn't settled: it comes out 3.71 eV above the valence-band top and 2.98 eV below the conduction-band bottom, but would move towards the trapped hole's level by as much as that one is too deep, divided by its change of charge. The crossing (−1/−4) doesn't depend on that, and lies 4.39 eV above the valence-band top. (−3/−4) lies 5.74 eV above the valence-band top and 0.96 eV below the conduction-band bottom: its hole traps itself on a single O (one with 3 Mg neighbours). That comes from the closed shell's own orbital, counted from the band edge, which avoids the self-interaction that spreads such a carrier. This level moves with that edge, so HSE06's shift is no part of its depth.", "At a charge of −4, its 4 nearest O (at first 1.62 to 1.66 Å away) move by 0.2 to 0.5 Å outwards. At a charge of −1, with three unpaired electrons and 92% of the atoms' spin on four O, its 4 nearest O (at first 1.62 to 1.66 Å away) move about 0.25 Å outwards. At a charge of 0, with two unpaired electrons and 88% of the atoms' spin on three O, one O atom nearby moves 1.5 Å, into the empty site, and then has 1 O at 1.39 Å. At a charge of +1, with one unpaired electron and 88% of the atoms' spin on two O, one O atom nearby moves 1.6 Å, into the empty site, and then has 2 O at 1.42 to 1.47 Å. At a charge of +2, one O atom nearby moves 1.6 Å, into the empty site, and then has 2 O at 1.42 Å, while one other O atom moves 1.3 Å towards the site, and 4 atoms have between them formed 3 O–O bonds of 1.42 to 1.48 Å. At a charge of −3 the defect has the trapped hole. 86% of its orbital is on one O. The O's 3 bonds to Mg, of 1.86 to 1.97 Å, lengthen by 0.12 Å. The O moves 0.19 Å relative to those neighbours.", "Formation energy, not settled: 5.49 eV with the Fermi level in mid-gap (3.11 eV at the valence-band top and −4.78 eV at the conduction-band bottom), under the conditions of growth that favour the defect most, with a chemical potential, counted from the element at 0 K, of −7.46 eV for Si, in equilibrium with O₂ gas at 1000 K and 1 bar and solid MgO from the Materials Project. Under the conditions that favour it least, it costs 7.46 eV more. Where the energy is below zero, the defect would form until it had moved the Fermi level.", "At a charge of −2 the defect can capture a hole from the valence-band top, which frees 3.72 eV. Its luminescence isn't settled, since its levels aren't, so these numbers are only for information. The atoms then move, by 1.3 amu^½ Å in mass-weighted distance, and give 0.79 eV to phonons, so the emission peaks at 2.93 eV. Of that relaxation, 0.41 eV is the correction for the cell's size, mostly for the ions' polarisation beyond it. The motion and its forces are only those within the cell. By the forces that set off that motion, the phonons' mean energy is 66 meV, and so the Huang–Rhys factor is 12. That makes the band 0.54 eV wide at half its height in the cold, and 0.58 eV at 300 K. The two states' parabolas cross 2.7 eV up, which is the classical barrier to capture without light. Any error in HSE06's gap passes into these energies. This capture is at the level (−1/−2), 3.72 eV above the valence-band top and 2.97 eV below the conduction-band bottom. That isn't among the levels above, since the state at a charge of −2 misses being stable by 0.01 eV where it comes nearest. In that state, with two unpaired electrons and 92% of the atoms' spin on four O, its 4 nearest O (at first 1.62 to 1.66 Å away) move about 0.3 Å outwards.", "At a charge of 0 and −3 at least one starting structure didn't settle, or rearranged the whole cell, and is left out. At a charge of −2 or above, the vacancy's holes can bond the anions around it in many ways. So further starting structures brought those anions together, or moved one towards the empty site. The most promising new structures, if any, were also relaxed in r²SCAN, and count where it finds them clearly lower. A still lower one isn't ruled out.", "The remaining notes are on the crystal's structure and ground state.", "Only estimates put some other structures of this formula higher, so one may still be lower. They rest partly on a stored DFT result in ABINIT's r²SCAN, shifted by a fit to the scale of our DFT code's r²SCAN, and partly on structures that a learned potential relaxed, and DFT didn't."]}, "run_times": {"this_property": ["Our DFT code, r²SCAN single point (28 atoms, 36 k-points): 11 s on 4 vCPUs (AMD EPYC).", "Our DFT code, HSE06 single point (28 atoms, 16 k-points): 35 s on 16 vCPUs (AMD EPYC).", "Our DFT code, r²SCAN single point with band energies (28 atoms, 90 k-points, bands at 4 k-points): 19 s on 4 vCPUs (AMD EPYC).", "Our DFT code, r²SCAN DFPT Γ-point phonons, permittivity and Born charges with their ground state (28 atoms, 36 k-points, further k-points of its own for the field's response): 73 s on 16 vCPUs (Intel Xeon).", "pydefect, finite-size charge corrections, 62 runs: 2 to 3 s each on 4 vCPUs, summing to 2.4 min.", "Its runs, timed or not, include those on the perfect crystal, and any on an element, but not those behind its hull of competing phases."]}}